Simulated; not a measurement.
{"formula": "ErCu3O2(SeO3)2Cl", "space_group": "Pmmn", "property": "lattice thermal conductivity", "of": {"temperature_K": 300}, "method": {"name": "the phonons' Boltzmann equation with three-phonon, four-phonon and isotope scattering but none by spins, and wave-like tunnelling between branches, on forces from r²SCAN", "program": "Our DFT code, phono3py 4.13 and FourPhonon 1.3, with our own scripts for the force constants", "known_error": "In our test of r²SCAN near 300 K on 7 crystals with such strongly damped phonons, it was typically a factor of 1.4 from the measured value, and mostly too low. None of those was a metal or a magnet, or held hydrogen."}, "notes": ["The conductivity is a mean over directions, for the perfect lattice as it is at 0 K, whether or not that survives to this temperature.", "The force constants were fitted to the forces in 48 randomly displaced supercells, with Born charges found by perturbation theory in our DFT code with PBEsol+U, on the crystal as relaxed in that, with a U of 7 eV on Cu.", "The forces are those of the ferromagnetic state that was calculated, at 0 K. Heat that the spins carry is left out, and so is their scattering of phonons. That scattering would lower the lattice's part, above all where the spins are disordered. In our test at 300 K, MnF₂, MnO and MnTe, and NiO and Fe₂O₃ with a U, came out at 0.7 to 1.4 times their measured conductivities, but Cr₂O₃ at 3.4 times.", "The strongest bonds set the cubic forces' share, which says little of a loosely held atom.", "The carriers' medians are weighted by the heat that each mode carries, and that of the free path needn't be the product of the other two. These medians follow whichever modes still carry the heat, so more scattering can raise them.", "Branches are counted from the lowest at each wavevector.", "The phonons' mesh has 175 wavevectors, and a listed mode's share of the heat is that of all its equivalent wavevectors together. The modes nearest Γ also stand for the longer waves that the mesh misses, so their shares, and those of the lowest frequencies, depend on the mesh. The four-phonon rates are sampled at random, so the lifetime and share of a mode that is scattered mostly that way can be far off.", "Tunnelling between branches is in the conductivity, and is left out of the shares of the heat and of the medians.", "The 4f levels of Er, which scatter phonons and hold heat in a real crystal, are left out.", "An element's sites are numbered in the order in which the structure lists them.", "The heat capacity and the diffusivity too are the vibrations' alone.", "Wavevectors q are in the reciprocal axes of the conventional cell.", "Our tests of these vibrations against measurement had no crystal with a partly filled 4f shell in the core.", "The remaining notes are on the crystal's structure and ground state.", "Er is calculated as trivalent, with its 4f electrons held in the core, so their moment and levels are left out. Its PAW file is pslibrary's, regenerated with an added f projector that was set by agreement with VASP.", "r²SCAN can choose the wrong magnetic order, or give one to a crystal that really has none."], "caution": "Some of these results are doubtful; see the notes after them.", "values": {"conductivity_W_per_m_K": 1.4, "conductivity_by_axis_W_per_m_K": {"a": 1.5, "b": 1.7, "c": 1.0}, "isotopically_pure_conductivity_W_per_m_K": 1.4, "conductivity_in_100_nm_grains_W_per_m_K": 1.3, "conductivity_by_axis_within_one_100_nm_grain_W_per_m_K": {"a": 1.4, "b": 1.5, "c": 0.95}, "frequency_below_which_heat_is_carried_in_100_nm_grains_cm-1": {"50%": 90, "90%": 330}, "percent_of_heat_by_the_lowest_three_branches_in_100_nm_grains": 29, "lattice_thermal_diffusivity_mm2_per_s": 0.59, "isochoric_heat_capacity_MJ_per_m3_K": 2.38, "heat_carriers": {"median_free_path_nm": 2.5, "median_speed_km_per_s": 1.8, "median_lifetime_ps": 1.6, "percent_of_heat_capacity_that_carries_half_the_heat": 2.8}, "frequency_below_which_heat_is_carried_cm-1": {"50%": 71, "90%": 312}, "percent_of_heat_by_frequency_cm-1": {"0 to 50": 40, "50 to 100": 19, "100 to 150": 9, "150 to 200": 8, "200 to 250": 6, "250 to 300": 6, "300 to 350": 3, "350 to 400": 1, "400 to 450": 2, "450 to 500": 1, "over 500": 5}, "percent_of_heat_by_branch": {"1": 13, "2": 20, "3": 1, "4": 7, "5": 4, "6": 3, "7 to 90": 52}, "modes_that_carry_the_most_heat": [{"branch": 4, "at": "q = (0, 1/5, 0)", "equivalent_wavevectors": 2, "frequency_cm-1": 38, "speed_km_per_s": 5.2, "lifetime_ps": 10, "percent_of_heat": 5.0}, {"branch": 2, "at": "q = (0, 1/5, 1/5)", "equivalent_wavevectors": 4, "frequency_cm-1": 33, "speed_km_per_s": 2.7, "lifetime_ps": 17, "percent_of_heat": 4.8}, {"branch": 2, "at": "q = (1/7, 0, 0)", "equivalent_wavevectors": 2, "frequency_cm-1": 21, "speed_km_per_s": 2.8, "lifetime_ps": 22, "percent_of_heat": 3.3}, {"branch": 2, "at": "q = (0, 0, 1/5)", "equivalent_wavevectors": 2, "frequency_cm-1": 26, "speed_km_per_s": 2.6, "lifetime_ps": 17, "percent_of_heat": 3.1}, {"branch": 1, "at": "q = (1/7, 1/5, 0)", "equivalent_wavevectors": 4, "frequency_cm-1": 27, "speed_km_per_s": 2.5, "lifetime_ps": 11, "percent_of_heat": 2.5}, {"branch": 1, "at": "q = (0, 1/5, 0)", "equivalent_wavevectors": 2, "frequency_cm-1": 17, "speed_km_per_s": 2.5, "lifetime_ps": 17, "percent_of_heat": 1.9}, {"branch": 1, "at": "q = (1/7, 0, 0)", "equivalent_wavevectors": 2, "frequency_cm-1": 18, "speed_km_per_s": 2.4, "lifetime_ps": 16, "percent_of_heat": 1.8}, {"branch": 2, "at": "q = (1/7, 1/5, 0)", "equivalent_wavevectors": 4, "frequency_cm-1": 27, "speed_km_per_s": 2.4, "lifetime_ps": 8.1, "percent_of_heat": 1.6}], "heat_capacity_weighted_anharmonic_linewidth_percent_of_frequency": 6.3, "that_linewidth_without_four_phonon_scattering_percent": 2.9, "cubic_forces_at_classical_thermal_displacements_percent_of_harmonic": 16, "four_phonon_percent_of_heat_carrying_phonons_scattering": 24, "tunnelling_percent_of_conductivity": 31}, "structure": {"origin_choice": 2, "cell": {"a": 6.266, "b": 9.402, "c": 6.958}, "sites": [["Er", "2a", 0.25, 0.25, 0.2641], ["Cu", "2a", 0.25, 0.25, 0.7942], ["Cu", "4c", 0, 0, 0], ["Se", "4e", 0.25, 0.5616, 0.5892], ["Cl", "2b", 0.25, 0.75, 0.1436], ["O", "4e", 0.25, 0.1121, 0.9969], ["O", "4e", 0.25, 0.1195, 0.5734], ["O", "8g", 0.0375, 0.5893, 0.7387]], "relaxed_in": "r²SCAN", "starting_structure": "a measured one from the Crystallography Open Database"}, "ground_state": {"method": "r²SCAN", "program": "our DFT code", "energy_above_hull_meV_per_atom": 0, "magnetic_order_without_4f_moments": "ferromagnetic", "kind_of_order_is_decided_in_this_method": false}, "notes_on_the_results": {"notes": ["The conductivity would be 44% higher without four-phonon scattering, and unchanged in the relaxation-time approximation.", "Our own correction for the longest sound waves, which phono3py's mesh samples poorly, gives 9% of the conductivity.", "The grains' walls are taken to scatter every phonon. The conductivity in grains includes 0.44 W/(m K) of tunnelling, which was calculated again with the walls' scattering added to the modes' widths. The values by axis within one grain include tunnelling.", "Tunnelling isn't calculated again for the mean values without four-phonon scattering and with one isotope of each element, but is held at 0.44 W/(m K).", "By the fitted force constants, the lowest optical mode at Γ is 36 cm⁻¹, moving the atoms mostly along a, with 68% of its kinetic energy on Cl and 32% on Cu (28% on Cu2); and the lowest mode of the waves that double the cell, at q = (0, 1/2, 0), is 31 cm⁻¹, moving the atoms mostly along a, with 50% of its kinetic energy on Cu (45% on Cu2), 18% on Cl, 13% on Se and 11% on O. Under 40 cm⁻¹ the fit can be off by tens of cm⁻¹, and can hide a weak instability. A mode can be low because its atoms are heavy, so these shares needn't show which atom is held most loosely.", "At 300 K its phonons are strongly damped. Heat then also shifts their frequencies, which is left out, and can change the value by a third or more.", "A separate calculation of its harmonic spectrum, by frozen waves, found no imaginary mode at its own wavevectors.", "The remaining notes are on the crystal's structure and ground state.", "The magnetic order is undecided, since the lowest states are too close to rank with confidence.", "The gap depends on the order: in r²SCAN and on the same k-points, another state, with opposed spins and no net moment, has a gap that is 0.11 eV wider.", "Without a U, the gap in r²SCAN of a compound with moments on an open d shell can be several times too narrow."]}, "run_times": {"this_property": ["Drawing of randomly displaced supercells: 3 s on 4 vCPUs (AMD EPYC).", "Our DFT code, r²SCAN single point, 52 runs (spin-polarised): from 54 s (150 atoms, 4 k-points) to 4.5 min (150 atoms, 6 k-points) on 16 vCPUs, summing to 1.7 h.", "Our DFT code, PBEsol+U single point, 2 runs (30 atoms, 24 k-points, spin-polarised): 83 s to 1.9 min each on 4 vCPUs (Intel Xeon).", "Our DFT code, PBEsol+U search for the lowest filling of the orbitals (30 atoms, 8 k-points, spin-polarised, light settings): 8.1 min on 4 vCPUs (Intel Xeon).", "Our DFT code, PBEsol+U relaxation, 2 runs (30 atoms, spin-polarised): 1.9 min (24 k-points, 7 steps) and 2.0 min (96 k-points, 2 steps) on 16 vCPUs (Intel Xeon).", "Our DFT code, PBEsol+U single point with band energies, 3 runs (30 atoms, 96 k-points, spin-polarised): from 36 s (bands at 30 k-points) to 1.9 min (bands at 54 k-points) on 16 vCPUs, summing to 3.7 min.", "Our DFT code, PBEsol+U DFPT permittivity and Born charges with their ground state (30 atoms, 36 k-points, 144-point k-mesh for the field's response in a reduced basis, spin-polarised): 15 min on 16 vCPUs (Intel Xeon).", "phono3py and FourPhonon, phonon Boltzmann transport with three-phonon scattering and randomly sampled four-phonon processes, after a fit of force constants to given forces (30 atoms, 175 three-phonon q-points): 10 min on 16 vCPUs (Intel Xeon).", "Together these used 36 vCPU-hours."]}}